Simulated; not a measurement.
{"formula": "Ca2Ti6O11N2", "space_group": "Cm", "property": "elastic stiffness", "method": {"name": "r²SCAN, from the stresses under strains of about 1% with the atoms relaxed, at 0 K", "program": "dft", "known_error": "In our tests of r²SCAN on semiconductors and insulators without moments, the bulk modulus was typically 6% from the measured one (167 crystals), and the shear modulus 4%, mostly too high (57)."}, "notes": ["The constants are the independent ones, in Voigt's notation, with x along a and y in the plane of a and b.", "The first three moduli are a polycrystal's, as Hill's means of Reuss's and Voigt's bounds, and they give the sound speeds and the Debye temperature. The hydrostatic bulk modulus is a single crystal's, in the limit of zero pressure. The minimum conductivity is Cahill's estimate of what vibrations alone would carry in the same solid fully disordered, at high temperature, and isn't the crystal's.", "An elastically stable crystal can still have unstable vibrations.", "The remaining notes are on the crystal's structure and ground state.", "The gap in r²SCAN is typically 20 to 30% too narrow, by our tests."], "caution": "The crystal's structure or ground state is in some doubt; see the notes after the results.", "values": {"bulk_modulus_GPa": 134, "shear_modulus_GPa": 57.6, "young_modulus_GPa": 151, "poisson_ratio": 0.31, "elastically_stable": true, "elastic_constants_GPa": {"C11": 150, "C12": 108, "C13": 72.0, "C22": 312, "C23": 95.1, "C33": 276, "C44": 70.5, "C55": 43.9, "C66": 42.5, "C15": 3.6, "C25": 5.5, "C35": 16.0, "C46": 13.4}, "density_g_per_cm3": 3.71, "hydrostatic_bulk_modulus_GPa": 125, "bulk_modulus_bounds_GPa": [125, 143], "shear_modulus_bounds_GPa": [53.0, 62.2], "universal_anisotropy_index": 1.0, "bulk_over_shear_modulus": 2.33, "young_moduli_along_x_y_z_GPa": [107, 227, 229], "linear_compressibilities_along_x_y_z_per_TPa": [5.09, 0.83, 2.09], "longitudinal_sound_speed_km_per_s": 7.54, "transverse_sound_speed_km_per_s": 3.94, "mean_sound_speed_km_per_s": 4.41, "debye_temperature_K": 571, "minimum_lattice_thermal_conductivity_W_per_m_K": 1.6}, "structure": {"cell": {"a": 14.83, "b": 3.759, "c": 9.346, "beta": 100.67}, "sites": [["Ca", "2a", 0, 0, 0], ["Ca", "2a", 0.0775, 0, 0.5565], ["Ti", "2a", 0.3097, 0, 1.0652], ["Ti", "2a", 0.364, 0, 0.396], ["Ti", "2a", 0.4071, 0, 0.7229], ["Ti", "2a", 0.6562, 0, 0.8992], ["Ti", "2a", 0.6907, 0, 0.2516], ["Ti", "2a", 0.7559, 0, 0.5687], ["O", "2a", 0.175, 0, 0.9337], ["O", "2a", 0.2331, 0, 0.2425], ["O", "2a", 0.3808, 0, 0.9273], ["O", "2a", 0.4073, 0, 0.2195], ["O", "2a", 0.469, 0, 0.5373], ["O", "2a", 0.5343, 0, 0.8268], ["O", "2a", 0.5942, 0, 0.1004], ["O", "2a", 0.6852, 0, 0.7164], ["O", "2a", 0.7761, 0, 1.0601], ["O", "2a", 0.8305, 0, 0.3934], ["O", "2a", 0.9002, 0, 0.73], ["N", "2a", 0.2953, 0, 0.5755], ["N", "2a", 0.6491, 0, 0.4253]], "relaxed_in": "r²SCAN", "starting_structure": "a calculated one from the Materials Project"}, "ground_state": {"method": "r²SCAN", "program": "dft", "energy_above_hull_meV_per_atom": 78, "magnetic_order": "none"}, "notes_on_the_results": {"notes": ["The remaining notes are on the crystal's structure and ground state.", "The crystal's relaxation moved far from the starting structure.", "Another structure of this formula, one from the Materials Project in space group Cm too but with its atoms arranged differently, lies 9 meV per atom below the crystal."]}, "run_times": {"this_property": ["r²SCAN relaxation in a fixed cell for the elastic constants, 9 runs (21 atoms, 80 k-points): from 22 s (7 steps) to 81 s (8 steps) on 16 vCPUs, summing to 7.6 min."]}}